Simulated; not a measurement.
{"material": "amorphous Si₆₁Y₃₉ oxynitride with 29% N", "family": "silicate glasses and oxynitrides", "design": {"base": "Si", "second": "Y", "second_percent": 39, "third": null, "third_percent": 0, "fourth": null, "fourth_percent": 0, "nitrogen": 29}, "nominal_atomic_percent": {"N": 17.74, "O": 43.44, "Si": 23.68, "Y": 15.14}, "method": "One cell of this glass, which learned potentials quenched from the melt and DFT then relaxed. One cell's values scatter about the glass's. Springs kept the hot anions from pairing. So fast a quench leaves more disorder than a real glass has, and the composition may really crystallise or unmix. VASP then calculated the cells in r²SCAN+rVV10 at one k-point, without spin. A cell counts as relaxed if no force is over 0.15 eV/Å. A learned potential proposes how the ions follow a strain or a field, and directions in which it slides are pinned. That can leave one cell's modulus a fifth too high. The moduli are Voigt's averages, an upper bound. Neighbours are counted within 1.32 times the cation's usual distance to its three nearest anions, and their means are over the cations. The mean bond length averages each kind of bond's median. The formation energy is from the elements' crystals and molecules, whose runs had their own cutoff and k-meshes, with no correction. The electrons' responses are plain r²SCAN's. The spectrum is of independent electrons on a finer mesh, with the empty bands raised by HSE06's shift. Tauc's line is fitted where α is 30,000 to 200,000 per cm, and no gap is given where it ends well below the cells' lowest transitions. The index is at 633 nm, from ε∞ in a finite field, with that spectrum's dispersion.", "check_against_measurements": {"summary": "Against measurements on dense films and bulk glasses of oxides and oxynitrides, this method's mean error, and its root-mean-square error in a change, were: density 1% low and 5% (45 cases); Young's modulus 18% low and 21% (29 cases); index 1% high and 3% (34 cases); dielectric constant κ 3% low and 37% (76 cases); Tauc gap 13% low and 23% (31 cases, and 1 with no value). Over amorphous materials of all sorts, they were 1% high and 2% for 50 bond lengths, and 1% high and 13% for 53 coordination numbers. No formation energy or thermal conductivity was compared.", "properties": {"density": {"bar": "met", "least_change_taken_as_resolved": "12%"}, "Young's modulus": {"bar": "missed, with an error in a change of 21% (23% among films), against a bar of 11% and 64% for predicting no change", "least_change_taken_as_resolved": "26%"}, "refractive index": {"bar": "missed, with an error in a change of 4.1% among films, against a bar of 3.5% and 19% for predicting no change", "least_change_taken_as_resolved": "7%"}, "dielectric constant κ": {"bar": "missed, with an error in a change of 37% (45% among films), against a bar of 15% and 90% for predicting no change", "least_change_taken_as_resolved": "45%"}, "Tauc gap": {"bar": "missed, with an error in a change of 23%, against a bar of 9% and 39% for predicting no change", "least_change_taken_as_resolved": "26%"}, "mean bond length": {"bar": "missed, with an error in a change of 2.7% among films, against a bar of 2% and 22% for predicting no change", "least_change_taken_as_resolved": "4%"}, "mean coordination number": {"bar": "missed, with an error in a change of 13% (15% among films), against a bar of 10% and 69% for predicting no change", "least_change_taken_as_resolved": "17%"}}}, "atoms_in_the_cell": {"N": 19, "O": 44, "Si": 25, "Y": 15}, "density_g_per_cm3": 4.004, "youngs_modulus_gpa": 141.2, "mean_coordination": 5.15, "mean_bond_length_angstrom": 2.041, "formation_energy_ev_per_atom": -2.735, "static_dielectric_constant": 12.051, "refractive_index": 1.907, "tauc_gap_ev": 5.335, "bulk_modulus_gpa": 116.894, "shear_modulus_gpa": 54.363, "electronic_dielectric_constant": 3.546, "hse06_gap_between_levels_at_gamma_ev": 4.734, "failures": [], "structure_from_the_learned_potential": {"cubic_cell_side_angstrom": 10.764, "positions_angstrom": {"N": [[4.014, 2.745, 6.103], [3.79, 4.478, 8.353], [1.061, 9.308, 2.373], [10.659, 0.6, 4.06], [2.41, 9.651, 8.438], [0.847, 6.476, 2.808], [6.135, 2.488, 8.056], [8.094, 1.676, 3.66], [5.973, 1.701, 10.438], [5.157, 8.482, 5.378], [3.488, 1.62, 8.653], [7.759, 7.527, 5.304], [3.357, 6.804, 4.118], [9.956, 3.059, 5.594], [2.967, 7.443, 1.362], [1.399, 3.434, 7.406], [2.287, 9.032, 5.537], [1.286, 5.282, 5.182], [1.622, 6.121, 8.704]], "O": [[9.06, 10.157, 2.24], [4.4, 10.587, 3.807], [5.124, 5.901, 2.387], [7.846, 7.614, 2.35], [9.953, 6.043, 6.681], [4.785, 10.155, 0.237], [0.204, 8.829, 7.144], [8.839, 0.697, 6.14], [5.304, 4.372, 0.182], [7.036, 9.9, 4.048], [6.648, 0.368, 1.865], [4.179, 6.717, 9.361], [9.324, 6.075, 3.834], [10.085, 4.595, 8.817], [0.812, 1.135, 9.197], [5.717, 10.57, 8.447], [3.483, 6.931, 6.826], [5.845, 0.774, 5.956], [10.294, 9.905, 10.342], [2.807, 4.564, 2.804], [1.678, 2.755, 4.614], [2.512, 0.965, 2.799], [8.725, 1.877, 9.237], [7.271, 9.751, 10.472], [9.293, 5.739, 1.134], [10.733, 1.619, 0.888], [0.319, 7.536, 0.476], [2.079, 0.083, 0.031], [7.579, 4.063, 9.876], [5.807, 5.779, 5.873], [3.464, 2.821, 0.824], [1.249, 0.529, 6.659], [5.638, 2.784, 2.396], [10.516, 3.986, 2.41], [7.93, 3.19, 1.383], [7.83, 5.366, 7.667], [9.389, 7.213, 9.078], [9.801, 8.624, 4.03], [6.376, 7.875, 7.59], [6.546, 3.309, 5.468], [7.207, 4.461, 3.445], [1.249, 4.007, 10.311], [5.067, 8.505, 2.652], [6.781, 6.923, 10.394]], "Si": [[6.285, 7.317, 6.044], [5.053, 2.88, 0.826], [4.123, 7.15, 2.58], [7.282, 2.57, 9.361], [1.289, 7.756, 1.746], [0.406, 0.429, 10.687], [8.498, 7.59, 3.821], [3.215, 6.071, 8.165], [5.44, 9.419, 3.981], [6.258, 0.049, 0.351], [9.473, 1.545, 4.786], [0.85, 3.708, 5.627], [2.355, 0.416, 9.139], [10.5, 9.973, 3.174], [2.053, 5.667, 3.754], [1.579, 9.716, 6.925], [5.151, 1.274, 8.828], [7.297, 2.944, 2.822], [3.177, 3.089, 7.565], [3.509, 7.885, 5.501], [0.996, 4.549, 8.767], [7.801, 0.146, 2.954], [5.664, 2.315, 6.352], [10.196, 5.554, 2.492], [9.274, 5.923, 8.129]], "Y": [[5.458, 8.529, 9.51], [1.558, 2.664, 2.305], [9.707, 3.544, 0.201], [3.226, 10.041, 1.859], [4.928, 4.495, 4.297], [10.26, 1.709, 7.533], [2.678, 0.839, 4.9], [8.2, 4.878, 5.517], [0.302, 7.373, 5.447], [7.134, 10.07, 6.582], [7.029, 5.531, 1.297], [0.735, 8.174, 9.224], [6.008, 5.288, 8.83], [3.133, 5.135, 0.223], [8.786, 8.209, 0.321]]}}, "structure_relaxed_by_dft": {"cubic_cell_side_angstrom": 10.763, "positions_angstrom": {"N": [[4.023, 2.755, 6.101], [3.792, 4.485, 8.354], [1.059, 9.321, 2.369], [10.643, 0.592, 4.067], [2.414, 9.643, 8.445], [0.836, 6.49, 2.816], [6.139, 2.483, 8.052], [8.097, 1.673, 3.66], [5.979, 1.702, 10.439], [5.163, 8.478, 5.374], [3.489, 1.62, 8.65], [7.774, 7.54, 5.326], [3.358, 6.804, 4.112], [9.963, 3.064, 5.588], [2.965, 7.459, 1.365], [1.409, 3.431, 7.402], [2.299, 9.034, 5.541], [1.301, 5.276, 5.181], [1.592, 6.125, 8.642]], "O": [[9.06, 10.156, 2.224], [4.412, 10.596, 3.811], [5.111, 5.897, 2.365], [7.836, 7.616, 2.355], [9.948, 6.018, 6.678], [4.779, 10.172, 0.231], [0.208, 8.83, 7.148], [8.841, 0.707, 6.16], [5.307, 4.364, 0.185], [7.049, 9.897, 4.047], [6.642, 0.363, 1.868], [4.147, 6.723, 9.378], [9.313, 6.081, 3.838], [10.081, 4.565, 8.803], [0.811, 1.132, 9.199], [5.71, 10.561, 8.442], [3.503, 6.938, 6.83], [5.849, 0.767, 5.955], [10.279, 9.9, 10.33], [2.791, 4.58, 2.772], [1.687, 2.75, 4.607], [2.504, 0.964, 2.814], [8.73, 1.886, 9.24], [7.271, 9.751, 10.46], [9.289, 5.749, 1.138], [10.73, 1.624, 0.886], [0.319, 7.537, 0.48], [2.07, 0.076, 0.035], [7.581, 4.078, 9.874], [5.814, 5.775, 5.838], [3.468, 2.799, 0.829], [1.265, 0.532, 6.672], [5.638, 2.785, 2.4], [10.519, 3.992, 2.411], [7.926, 3.182, 1.375], [7.817, 5.34, 7.661], [9.388, 7.179, 9.087], [9.801, 8.623, 4.021], [6.352, 7.827, 7.608], [6.557, 3.299, 5.454], [7.214, 4.464, 3.438], [1.257, 4.027, 10.306], [5.074, 8.509, 2.657], [6.761, 6.933, 10.405]], "Si": [[6.288, 7.311, 6.044], [5.06, 2.869, 0.825], [4.125, 7.157, 2.574], [7.283, 2.582, 9.355], [1.291, 7.765, 1.75], [0.397, 0.424, 10.687], [8.485, 7.6, 3.829], [3.201, 6.072, 8.163], [5.451, 9.425, 3.988], [6.262, 0.052, 0.348], [9.472, 1.547, 4.793], [0.859, 3.706, 5.622], [2.356, 0.414, 9.136], [10.493, 9.972, 3.171], [2.048, 5.673, 3.748], [1.593, 9.711, 6.931], [5.152, 1.272, 8.826], [7.302, 2.939, 2.824], [3.185, 3.097, 7.562], [3.518, 7.883, 5.499], [0.997, 4.547, 8.752], [7.805, 0.148, 2.951], [5.671, 2.312, 6.343], [10.19, 5.56, 2.499], [9.266, 5.895, 8.127]], "Y": [[5.427, 8.53, 9.509], [1.557, 2.663, 2.301], [9.708, 3.549, 0.202], [3.232, 10.056, 1.865], [4.924, 4.483, 4.294], [10.266, 1.726, 7.54], [2.7, 0.841, 4.916], [8.197, 4.869, 5.509], [0.29, 7.365, 5.461], [7.146, 10.074, 6.601], [7.029, 5.529, 1.297], [0.729, 8.163, 9.229], [6.002, 5.317, 8.837], [3.145, 5.126, 0.257], [8.776, 8.205, 0.324]]}}, "run_times": ["melt and quench on the learned potential PET-MAD-S 1.6 (with VASP's single points, to correct its pressure), 6 runs (98 to 103 atoms): 6,109 to 6,696 s each on 4 vCPUs (AMD EPYC).", "r²SCAN+rVV10 relaxation in VASP, 6 runs (98 to 103 atoms): 245 to 929 s each on 16 vCPUs (AMD EPYC, Intel Xeon).", "r²SCAN response to a field in VASP, 4 runs (98 to 103 atoms): 1,301 to 2,375 s each on 16 vCPUs (AMD EPYC, Intel Xeon).", "r²SCAN+rVV10 force constants in VASP, 4 runs (98 to 103 atoms): 450 to 657 s each on 16 vCPUs (AMD EPYC, Intel Xeon).", "r²SCAN+rVV10 elastic constants in VASP, 6 runs (98 to 103 atoms): 620 to 1,909 s each on 16 vCPUs (AMD EPYC, Intel Xeon).", "HSE06 levels in VASP, 4 runs (98 to 103 atoms): 142 to 208 s each on 16 vCPUs (AMD EPYC, Intel Xeon).", "r²SCAN optical spectrum in VASP, 4 runs (98 to 103 atoms): 514 to 759 s each on 16 vCPUs (AMD EPYC, Intel Xeon)."]}